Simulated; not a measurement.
{"formula": "TlAc2AgS4", "space_group": "Cmcm", "property": "Bader charges", "method": {"name": "r²SCAN+rVV10, with Bader's analysis of the density", "program": "our DFT code", "known_error": "In our tests on over 100 crystals, our DFT code's and VASP's mean charges of an element differed by 0.01 e in the median, and by about 0.3 e at most, in perchlorates, where our DFT code's match a calculation with all the electrons."}, "notes": ["Sites are numbered by element in the order of the structure's list, and are given only where an element's atoms differ by 0.05 e or more.", "A Bader charge is not an oxidation state: in a salt it's usually smaller, and in an alloy it also counts how the atoms share the space.", "Our own script averages the atoms' charges, and gives any maximum of the density on a bond between two like atoms of a non-metal or metalloid to those atoms.", "The values leave out spin–orbit coupling.", "The remaining notes are on the crystal's structure and ground state.", "r²SCAN+rVV10 puts Cu's and Ag's filled d levels too high, so such a compound's gap is typically 0.6 to 1.1 eV too narrow, and can close."], "structure": {"cell": {"a": 4.339, "b": 14.218, "c": 14.879}, "sites": [["Tl", "4c", 0, 0.1101, 0.25], ["Ag", "4c", 0, 0.8391, 0.25], ["Ac", "8f", 0, 0.3673, 0.0646], ["S", "4a", 0, 0, 0], ["S", "4c", 0, 0.4414, 0.25], ["S", "8f", 0, 0.2663, 0.6108]], "relaxed_in": "r²SCAN+rVV10", "starting_structure": "a calculated one from the Alexandria database"}, "values": {"mean_charges_e": {"Tl": 0.67, "Ag": 0.27, "Ac": 2.05, "S": -1.26}, "charges_of_unlike_sites_e": {"S1": -1.4, "S2": -1.12, "S3": -1.26}, "mean_basin_volumes_Å3": {"Tl": 32.5, "Ag": 20.8, "Ac": 24.5, "S": 31.8}}, "ground_state": {"method": "r²SCAN+rVV10", "program": "our DFT code", "energy_above_hull_meV_per_atom": 66, "magnetic_order": "none"}, "run_times": {"this_property": ["Our DFT code, r²SCAN+rVV10 single point with Bader charges (16 atoms, 96 k-points): 39 s on 16 vCPUs (Intel Xeon)."]}}